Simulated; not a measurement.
{"reaction": "MoO2Cl2(py) → MoO2Cl2 + pyridine", "what": "Loss of py from dichlorodioxo(pyridine)molybdenum as a neutral molecule, in the gas", "ligands": {"py": "pyridine"}, "about": "Each species is calculated as one uncharged molecule in vacuum, in its lowest form found, whatever its form in a real solid, liquid or vapour. Molecules are chosen to fill series, and some have never been made.", "series": ["Loss of L from MoO2Cl2L as a neutral molecule, in the gas"], "method": {"program": "The DFT code, in Gaussian basis sets, with all electrons and scalar relativity (X2C).", "structures": "Shapes, conformers and spins were searched with the learned potential OrbMol-v2. The lowest few of each spin were then relaxed in PBE0-D3(BJ), which also gave the harmonic vibrations. That used x2c-TZVPPall on C and H, and the energies' basis on other atoms.", "energies": "Single points on those structures, each with a search for lower electronic states, in x2c-TZVPPall (quadruple zeta from K on) with added diffuse functions, and with no counterpoise correction. Open shells are unrestricted, and so is a singlet where that lowers it. Each species has the spin that is lowest in ωB97M-V, which is the main method. ωB97M(2) is a double hybrid.", "CCSD(T)": "On restricted Hartree–Fock orbitals, in x2c-TZVPPall, plus MP2's change on going to x2c-QZVPPall with added diffuse functions. Hf to Hg instead have cc-pwCVTZ-PP and cc-pwCVQZ-PP, with core potentials. The valence is correlated, with any shells just under it, and the rest is frozen. It isn't extrapolated to a complete basis.", "thermal_terms": "An ideal gas at 1 bar, of rigid rotors with PBE0-D3(BJ)'s unscaled harmonic vibrations. The entropy of modes under about 100 cm⁻¹ is damped by Grimme's formula. Only one conformer counts, so entropies and free energies of floppy molecules are rough. All the methods share these terms, and the spin–orbit shift.", "charges_and_bond_orders": "Intrinsic charges and spin populations come from the DFT code's own form of intrinsic atomic orbitals, and bond orders are Wiberg–Mayer indices in similar orbitals.", "spin_orbit_coupling": "Its shift is that of self-consistent two-component PBE0, in a triple-zeta basis with spin–orbit core potentials on heavy atoms. A light degenerate radical has its first-order lowering instead, and a free F, Cl or Br atom has its hydride's shift plus that lowering (an atom's from the DFT code's built-in PBE atom)."}, "check_against_measurements": "On 25 measured binding enthalpies of neutral ligands (mostly CO on transition metals, and amines and ethers on group 13), ωB97M-V is off by a mean of 13 kJ/mol (12%), and misses the marks that were set beforehand. Its changes between like molecules are 52% off, and 23 of the 27 clear ones have the right sign. The other methods' mean errors are PBE0-D3(BJ) 14% (a miss), r²SCAN-D4 17% (a miss), ωB97M(2) 27% (a miss), CCSD(T) 9.9% on 18. CCSD(T)'s leaves out 2 cases with a free Cu atom or opposed spins, withheld by a rule made after this check showed that such values can be far off.", "check_of_the_search": "Of 139 random reactions that were searched again, with 2.5 times the effort and other random starts, 0 of 263 species and 2 of 32 saddles came out over 4 kJ/mol lower. The largest fall in a barrier was 41 kJ/mol (13%). The reaction enthalpies moved by a mean of 0.1 kJ/mol (0.04%). That leaves out 1 whose repeat hadn't ended.", "products_less_reactants": {"enthalpy_at_298_K_kJ_per_mol": {"ωB97M-V": 74.5, "PBE0-D3(BJ)": 75.0, "r²SCAN-D4": 75.3, "ωB97M(2)": 79.8, "CCSD(T)": 81.6}, "agreement": "The 5 values agree on its sign. They span 7 kJ/mol, or 10% of ωB97M-V's.", "its_parts_kJ_per_mol": {"ωB97M-V electronic energy": 81.7, "spin–orbit shift": 0.0, "PBE0-D3(BJ) zero-point energy": -6.3, "heating to 298 K": -0.9}, "PBE0-D3(BJ)_entropy_at_298_K_J_per_mol_K": 166, "ωB97M-V_Gibbs_energy_at_1_bar_kJ_per_mol": {"298 K": 25, "500 K": -11, "700 K": -46}, "D3(BJ)_dispersion's_part_of_PBE0's_value_kJ_per_mol": 19.4}, "the_broken_bond_in_PBE0-D3(BJ)": {"ligand": "py", "distances_Å": {"Mo–N": 2.301}, "bond_order": 0.32, "relaxed_force_constant_N_per_m": 98, "ligand's_intrinsic_charge_e": 0.23, "ligand's_Bader_charge_e": 0.16, "electronic_energy_to_part_the_unrelaxed_fragments_kJ_per_mol": 138, "their_relaxation_afterwards_kJ_per_mol": {"the rest": -54, "the ligand": -2}}, "ceilings_on_the_rate": {"method": "A rough ceiling, as no path was searched: the equilibrium constant, times the rate at which the two products would rejoin if every collision of hard spheres 5 Å across did so, and at most kT/h. A barrier to rejoining, a change of spin or the need to line up makes the real rate lower, perhaps by powers of ten. It's the forward rate alone, in the high-pressure limit, so a small molecule at a reactor's pressure can be far slower, and a surface far faster. The rates aren't checked against measurements, and an error of 10 kJ/mol changes one 8-fold at 300 °C. The methods share their entropies, whose error can be tenfold too, and isn't in the spread.", "200 °C": {"log10_of_the_rate_per_s": {"ωB97M-V": 10.4, "PBE0-D3(BJ)": 10.3, "r²SCAN-D4": 10.3, "ωB97M(2)": 9.8, "CCSD(T)": 9.6}, "spread_across_methods_in_powers_of_ten": 0.8, "in_ωB97M-V": {"set_by": "the products' parting", "ΔH_kJ_per_mol": 72, "log10_of_the_prefactor_of_exp(−ΔH/RT)_per_s": 18.3}}, "300 °C": {"log10_of_the_rate_per_s": {"ωB97M-V": 11.8, "PBE0-D3(BJ)": 11.8, "r²SCAN-D4": 11.7, "ωB97M(2)": 11.3, "CCSD(T)": 11.2}, "spread_across_methods_in_powers_of_ten": 0.6, "in_ωB97M-V": {"set_by": "the products' parting", "ΔH_kJ_per_mol": 70, "log10_of_the_prefactor_of_exp(−ΔH/RT)_per_s": 18.2}}, "400 °C": {"log10_of_the_rate_per_s": {"ωB97M-V": 12.8, "PBE0-D3(BJ)": 12.8, "r²SCAN-D4": 12.8, "ωB97M(2)": 12.4, "CCSD(T)": 12.3}, "spread_across_methods_in_powers_of_ten": 0.6, "in_ωB97M-V": {"set_by": "the products' parting", "ΔH_kJ_per_mol": 69, "log10_of_the_prefactor_of_exp(−ΔH/RT)_per_s": 18.2}}}, "species": [{"species": "MoO2Cl2(py)", "name": "dichlorodioxo(pyridine)molybdenum", "formula": "C5H5Cl2MoNO2", "spin": "singlet", "starts_relaxed": {"by the learned potential": 40, "by DFT, until clearly higher": 4}, "in_PBE0-D3(BJ)": {"bonds_to_the_centre": [{"ligand": "O", "count": 2, "distances_Å": {"Mo–O": 1.673}, "bond_order": 1.82, "relaxed_force_constant_N_per_m": 800, "ligand's_intrinsic_charge_e": -0.51}, {"ligand": "Cl", "count": 1, "distances_Å": {"Mo–Cl": 2.282}, "bond_order": 0.79, "relaxed_force_constant_N_per_m": 239, "ligand's_intrinsic_charge_e": -0.37}, {"ligand": "Cl", "count": 1, "distances_Å": {"Mo–Cl": 2.325}, "bond_order": 0.7, "relaxed_force_constant_N_per_m": 193, "ligand's_intrinsic_charge_e": -0.44}, {"ligand": "py", "count": 1, "distances_Å": {"Mo–N": 2.301}, "bond_order": 0.32, "relaxed_force_constant_N_per_m": 98, "ligand's_intrinsic_charge_e": 0.23}], "angles_degrees": {"Cl–Mo–Cl": [92], "Cl–Mo–N": [78, 169], "Cl–Mo–O": [103, 121], "N–Mo–O": [83], "O–Mo–O": [111]}, "centre's_charge_e": {"intrinsic": 1.59, "Bader": 2.54}, "dipole_moment_D": 7.46, "highest_filled_level_eV": -8.39, "orbital_gap_eV": 5.2, "zero_point_energy_kJ_per_mol": 265.1, "entropy_at_298_K_J_per_mol_K": 453, "strongest_harmonic_infrared_bands_[cm⁻¹,km/mol]": [[394, 182], [424, 48], [714, 48], [1003, 156], [1040, 105]], "atoms_Å": "Mo 0.000 0.000 0.000; O 1.583 -0.404 0.359; O -0.194 0.200 -1.649; Cl -0.163 2.135 0.788; Cl -1.762 -0.703 1.343; C -0.971 -2.634 -1.507; C -1.127 -3.969 -1.827; C -0.418 -4.916 -1.107; C 0.428 -4.492 -0.096; C 0.529 -3.139 0.163; N -0.162 -2.234 -0.528; H -1.492 -1.853 -2.045; H -1.793 -4.252 -2.631; H -0.520 -5.969 -1.334; H 1.007 -5.193 0.487; H 1.183 -2.752 0.934"}}, {"species": "MoO2Cl2", "name": "dichlorodioxomolybdenum", "formula": "Cl2MoO2", "spin": "singlet", "starts_relaxed": {"by the learned potential": 16, "by DFT, until clearly higher": 3}, "in_PBE0-D3(BJ)": {"bonds_to_the_centre": [{"ligand": "O", "count": 2, "distances_Å": {"Mo–O": 1.66}, "bond_order": 1.88, "relaxed_force_constant_N_per_m": 878, "ligand's_intrinsic_charge_e": -0.46}, {"ligand": "Cl", "count": 2, "distances_Å": {"Mo–Cl": 2.246}, "bond_order": 0.85, "relaxed_force_constant_N_per_m": 282, "ligand's_intrinsic_charge_e": -0.33}], "angles_degrees": {"Cl–Mo–Cl": [111], "Cl–Mo–O": [110], "O–Mo–O": [107]}, "centre's_charge_e": {"intrinsic": 1.57, "Bader": 2.49}, "dipole_moment_D": 1.17, "highest_filled_level_eV": -9.98, "orbital_gap_eV": 6.18, "zero_point_energy_kJ_per_mol": 24.6, "entropy_at_298_K_J_per_mol_K": 338, "strongest_harmonic_infrared_bands_[cm⁻¹,km/mol]": [[243, 3], [447, 30], [462, 118], [1036, 182], [1073, 121]], "atoms_Å": "Mo 0.000 0.000 0.000; O -0.266 -1.165 -1.152; O -1.480 0.655 0.369; Cl 0.886 -0.942 1.836; Cl 1.343 1.594 -0.836"}}, {"species": "pyridine", "name": "pyridine", "formula": "C5H5N", "smiles": "c1ccncc1", "spin": "singlet"}], "run_times": ["search over shapes, conformers and spins, with the learned potential OrbMol-v2, 3 runs (5 to 16 atoms): 12 to 100 s each on 4 vCPUs (AMD EPYC).", "PBE0-D3(BJ) relaxations and vibrations, in the DFT code (16 atoms): 1,113 s on 8 vCPUs (Intel Xeon).", "single points in four functionals, with PBE0's charges and bond orders, in the DFT code (16 atoms): 138 s on 8 vCPUs (AMD EPYC).", "PBE0-D3(BJ) relaxations and vibrations, in the DFT code, 2 runs (5 to 11 atoms): 23 to 180 s each on 4 vCPUs (AMD EPYC).", "single points in four functionals, with PBE0's charges and bond orders, in the DFT code, 2 runs (5 to 11 atoms): 33 to 44 s each on 4 vCPUs (AMD EPYC).", "PBE0 single points without and with spin–orbit coupling, in the DFT code (16 atoms): 18 s on 8 vCPUs (AMD EPYC).", "CCSD(T) in a triple-zeta basis, and MP2 in a quadruple-zeta one, in the DFT code (16 atoms): 548 s on 32 vCPUs (AMD EPYC).", "PBE0 single points without and with spin–orbit coupling, in the DFT code, 2 runs (5 to 11 atoms): 5 to 7 s each on 4 vCPUs (AMD EPYC).", "CCSD(T) in a triple-zeta basis, and MP2 in a quadruple-zeta one, in the DFT code (5 atoms): 23 s on 8 vCPUs (AMD EPYC).", "CCSD(T) in a triple-zeta basis, and MP2 in a quadruple-zeta one, in the DFT code (11 atoms): 17 s on 16 vCPUs (AMD EPYC).", "PBE0-D3(BJ) single points of the two unrelaxed fragments, in the DFT code (5 atoms): 7 s on 8 vCPUs (AMD EPYC)."]}